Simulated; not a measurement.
{"formula": "Na2SO3", "space_group": "P-3", "property": "relaxed structure and ground state", "method": {"name": "PBE", "program": "dft", "in_general": "The crystal is relaxed with density functional theory in a plane-wave PAW code, using PBE, a GGA functional, with spin. DFT starts from a learned potential's guess (PET-MAD or PET-OMat) where that lies near the starting structure, and from the starting structure too where the guess goes far. A few collinear magnetic orders are tried wherever a moment survives, and the relaxation keeps the starting symmetry unless such an order lowers it. All this is at 0 K, for perfectly ordered crystals, without zero-point energy, spin–orbit coupling, a Hubbard U or long-range dispersion forces."}, "structure": {"cell": {"a": 5.535, "c": 6.248}, "sites": [["Na", "1a", 0, 0, 0], ["Na", "1b", 0, 0, 0.5], ["Na", "2d", "1/3", "2/3", 0.1645], ["S", "2d", "1/3", "2/3", 0.6676], ["O", "6g", 0.1187, 0.3827, 0.7674]], "relaxed_in": "PBE", "starting_structure": "a calculated one from the Materials Project", "before_relaxation": {"space_group": "P-3", "cell": {"a": 5.523, "c": 6.199}, "sites": [["Na", "1a", 0, 0, 0], ["Na", "1b", 0, 0, 0.5], ["Na", "2d", "1/3", "2/3", 0.1659], ["S", "2d", "1/3", "2/3", 0.6649], ["O", "6g", 0.1208, 0.3823, 0.7652]]}}, "values": {"volume_Å3_per_atom": 13.81, "density_g_per_cm3": 2.53, "formation_energy_eV_per_atom": -1.658, "band_gap_eV": 4.86, "least_direct_gap_eV": 5.1, "magnetic_order": "none"}, "notes_on_the_results": {"notes": ["Relaxed Na₂SO₃: space group P-3, 12 atoms in the primitive cell, 13.81 Å³ per atom, 2.53 g/cm³", "Neighbours: Na1 has 6 O at 2.37 Å [NaO₆ octahedron, angles 86 to 94°]. Na2 has 6 O at 2.51 Å [NaO₆ octahedron, angles 81 to 99°]. Na3 has 6 O (3 at 2.42 and 3 at 2.86 Å) and 2 S at 3.10 and 3.14 Å [3 more O at 3.21 Å]. S has 3 O at 1.55 Å and 2 Na at 3.10 and 3.14 Å. O has 1 S at 1.55 Å and 4 Na (3 at 2.37 to 2.51 and 1 at 2.86 Å). The shortest Na–Na distance is 3.12 Å.", "Formation energy: −1.658 eV per atom, from bcc Na (space group Im-3m), orthorhombic S₈ (space group Fddd) and O₂ molecules.", "Magnetism: no moments survive from a start with parallel spins.", "Band gap (PBE): 4.86 eV, indirect, from A to a point near k = (0.33, 0.33, 0.13). The least direct gap is 5.10 eV, at a point near k = (0.29, 0.29, 0.17). Here k is in the reciprocal axes of the conventional cell."]}, "run_times": {"this_calculation": ["PBE single point, 2 runs (12 atoms): 11 s (72 k-points, spin-polarised) and 15 s (294 k-points) on 4 vCPUs (Intel Xeon).", "PBE relaxation (12 atoms, 72 k-points, 8 steps): 13 s on 4 vCPUs (Intel Xeon).", "PBE single point with band energies, 2 runs (12 atoms, 4×4×4 k-mesh): 4 s (bands at 40 k-points) and 13 s (bands at 89 k-points) on 4 vCPUs.", "Together these used 3.7 vCPU-minutes."]}}